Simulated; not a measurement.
{"formula": "CaMg4In2", "space_group": "P4_2/mnm", "property": "relaxed structure and formation energy", "method": {"name": "r²SCAN", "program": "dft", "known_error": "On alloys and other crystals with few anions or none in our tests, it missed measured formation enthalpies by 0.05 eV per atom and volumes by 1.5% on average. Its competing phases and elements may have used any of our builds. Put on one zero, their energies agreed within 0.13 meV per atom in nine of ten, but about one magnetic run in fifty ended in another state."}, "notes": ["A learned potential took the relaxation's first steps, and DFT finished it. No distortion of lower symmetry was looked for, except any that an order of spins or orbitals brings, so the crystal may be unstable against one.", "The hull is built from a list of measured and predicted phases of these elements, in the same method. Most of those were relaxed by a learned potential and then loosely by DFT, which in a few left the potential's cell as it was.", "The states at the Fermi level are averaged over about 0.1 eV.", "The formation energy is relative to fcc Ca, hcp Mg and tetragonal In.", "Our list of phases has no other structure of this formula, so none was compared."], "caution": "Some of these results are doubtful; see the notes after them.", "values": {"formation_energy_eV_per_atom": -0.233, "energy_above_hull_meV_per_atom": 22, "cohesive_energy_eV_per_atom": 2.19, "band_gap_eV": 0.0, "states_at_fermi_level_per_eV_per_atom": 0.38, "unenhanced_sommerfeld_coefficient_mJ_per_K2_per_mol_of_atoms": 0.91, "density_g_per_cm3": 3.46, "volume_Å3_per_atom": 25.15, "magnetic_order": "none", "dimensions_of_bonding": 3, "is_polar": false, "nearest_neighbours_Å": {"Mg–In": 2.92, "Ca–In": 3.48}, "neighbours": {"Ca": "6 In (2 at 3.48 and 4 at 3.53 Å) and 12 Mg (4 at 3.68 and 8 at 3.93 Å)", "Mg": "3 In (2 at 2.92 and 1 at 2.94 Å), 6 Mg (1 at 3.04, 1 at 3.11 and 4 at 3.24 Å) and 3 Ca (1 at 3.68 and 2 at 3.93 Å) [1 more In at 3.88 Å]", "In": "6 Mg (4 at 2.92 and 2 at 2.94 Å) and 3 Ca (1 at 3.48 and 2 at 3.53 Å)"}, "lowest_mixture_of_other_formulas": [{"formula": "Mg", "share_of_atoms": 0.571}, {"formula": "CaIn2", "space_group": "P6_3/mmc", "share_of_atoms": 0.429, "formation_energy_eV_per_atom": -0.594, "structure_is_from": "the Materials Project"}], "energy_above_that_mixture_meV_per_atom": 22}, "structure": {"cell": {"a": 8.598, "c": 4.764}, "sites": [["Ca", "2a", 0, 0, 0], ["Mg", "8i", 0.1508, 0.5995, 0], ["In", "4f", 0.2858, 0.2858, 0]], "relaxed_in": "r²SCAN", "before_relaxation": {"source": "a calculated one from the Alexandria database", "space_group": "P4_2/mnm", "cell": {"a": 8.662, "c": 4.785}, "sites": [["Ca", "2a", 0, 0, 0], ["Mg", "8i", 0.1497, 0.5995, 0], ["In", "4f", 0.2872, 0.2872, 0]]}}, "notes_on_the_results": {"notes": ["In a separate calculation of its elastic constants at 0 K, a strain lowered the structure's energy, so it came out mechanically unstable. These values are for it undistorted.", "The relaxed crystal is itself among the listed phases, one from Alexandria.", "No moments survive from a start with parallel spins."]}, "run_times": {"relaxation_and_ground_state": ["The learned potential PET-MAD, first guess at the structure, which DFT may not use (14 atoms): 12 s on 4 vCPUs (AMD EPYC).", "r²SCAN single point, 4 runs (14 atoms): from 12 s (80 k-points, light settings) to 20 s (80 k-points, spin-polarised, light settings) on 4 vCPUs (AMD EPYC), summing to 70 s.", "r²SCAN relaxation (14 atoms, 108 k-points, 4 steps): 11 s on 16 vCPUs (AMD EPYC).", "r²SCAN single point with band energies (14 atoms, 128 k-points, bands at 74 k-points): 14 s on 16 vCPUs (AMD EPYC).", "Together these used 12 vCPU-minutes."]}}